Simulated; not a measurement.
{"formula": "CaTi4Se8", "space_group": "R-3m", "property": "band gap", "method": {"name": "HSE06, without phonons or spin–orbit coupling", "program": "dft", "known_error": "In our tests on 44 magnetic insulators of 3d metals, HSE06 missed the measured gap, mostly an edge of absorption, by 0.7 eV on average, and was usually too wide."}, "notes": ["Whether the gap is direct is judged in the zone of the magnetic cell, which is twice as large as the crystal's primitive cell and folds its bands.", "HSE06 can hold up moments and open a false gap in a compound that is really a metal, as many with one d electron or a mixed valence are.", "The remaining notes are on the crystal's structure and ground state.", "Without a U, r²SCAN can turn an insulating sulfide or selenide with moments into a metal, as r²SCAN did GaV₄S₈ in our tests, though most such metals had no gap in HSE06 either."], "caution": "Some of these results are doubtful; see the notes after them.", "structure": {"cell": {"a": 7.239, "c": 20.913}, "sites": [["Ca", "3a", 0, 0, 0], ["Ti", "3b", 0, 0, 0.5], ["Ti", "9d", 0.5, 0, 0.5], ["Se", "6c", 0, 0, 0.238], ["Se", "18h", 0.1644, 0.8356, 0.5727]], "relaxed_in": "r²SCAN", "starting_structure": "a calculated one from the Alexandria database"}, "values": {"band_gap_eV": 0.28, "gap_type": "indirect", "least_direct_gap_eV": 0.36, "sizes_of_the_largest_moments_within_atomic_spheres_μB": {"Ti": 0.78}}, "ground_state": {"method": "r²SCAN", "program": "dft", "energy_above_hull_meV_per_atom": 11, "band_gap_eV": 0.0, "magnetic_order": "antiferromagnetic", "kind_of_order_is_decided_in_this_method": false}, "notes_on_the_results": {"notes": ["HSE06's state is the lower of two that were found with the d or f orbitals filled differently, by 11 meV per atom.", "The remaining notes are on the crystal's structure and ground state.", "The magnetic order is undecided, since the lowest states are too close to rank with confidence. DFT often gives a metal weak moments that the real one lacks, so this one's may not be real."]}, "run_times": {"this_property": ["HSE06 single point with band energies, 5 runs (26 atoms, 25 k-points, spin-polarised): from 2.5 min (bands at 7 k-points) to 4.8 min (bands at 19 k-points) on 32 vCPUs (AMD EPYC), summing to 21 min.", "PBEsol+U single point, 8 runs (26 atoms, 4 k-points, spin-polarised): 26 s to 8.5 min each on 4 vCPUs (AMD EPYC), summing to 19 min.", "PBEsol+U search for the lowest filling of the orbitals (26 atoms, 4 k-points, spin-polarised, light settings): 3.2 min on 4 vCPUs (AMD EPYC).", "PBEsol+U single point, 2 runs (26 atoms, 4 k-points, spin-polarised): 13 to 56 s each on 4 vCPUs (AMD EPYC).", "Together these used 12 vCPU-hours."]}}